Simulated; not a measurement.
{"formula": "Cs2CuBrCl6", "space_group": "I4/mmm", "property": "refractive index and optical absorption", "method": {"name": "r²SCAN+rVV10 by independent particles, moved to HSE06's gap, without excitons, local fields, phonons or spin–orbit coupling", "program": "dft", "known_error": "In our tests on 54 crystals with direct gaps over 1.2 eV, it missed the refractive index measured below the gap by 3% on average, while Abbe numbers were about a quarter too high, and absorption near the edge was often only half the measured."}, "notes": ["Local fields, which are strong in a molecule or a molecular ion, would lower the index most along its bonds, and can halve the birefringence.", "The onsets share the error of HSE06's gap. In our tests on 80 compounds of Cu or Ag, HSE06 missed the measured gap by 0.35 eV on average, and was usually too narrow.", "Coordinates of k are in the reciprocal axes of the conventional cell.", "The remaining notes are on the crystal's structure and ground state.", "r²SCAN+rVV10 puts Cu's and Ag's filled d levels too high, so such a compound's gap is typically 1 to 2 eV too narrow, and can close."], "caution": "Some of these results are doubtful; see the notes after them.", "structure": {"cell": {"a": 7.488, "c": 10.471}, "sites": [["Cs", "4d", 0, 0.5, 0.25], ["Cu", "2a", 0, 0, 0], ["Br", "2b", 0, 0, 0.5], ["Cl", "4e", 0, 0, 0.2722], ["Cl", "8h", 0.2067, 0.2067, 0]], "relaxed_in": "r²SCAN+rVV10", "starting_structure": "a calculated one from the Alexandria database"}, "values": {"refractive_index_at_long_wavelengths": 2.54, "electronic_permittivity": 6.51, "refractive_index_at_589_nm": 1.36, "refractive_index_at_589_nm_by_polarisation": {"across c": 0.83, "along c": 2.42}, "birefringence_at_long_wavelengths": 0.491, "birefringence_at_589_nm": 1.587, "abbe_number": null, "onset_of_direct_absorption_at_1_per_μm_eV": 1.37, "onset_above_band_gap_eV": 0.0, "onset_of_direct_absorption_at_10_per_μm_eV": 1.43, "direct_absorption_at_589_nm_per_μm": 35, "efficiency_of_an_ideal_solar_cell_0.5_μm_thick_by_direct_absorption_percent": 33.3}, "ground_state": {"method": "r²SCAN+rVV10", "program": "dft", "energy_above_hull_meV_per_atom": 0, "magnetic_order": "none"}, "notes_on_the_results": {"notes": ["Every transition is moved up by 0.63 eV, which makes the least direct gap 1.37 eV, as in HSE06. That is also its band gap.", "The transition across r²SCAN+rVV10's least direct gap, at a point near k = (0.5, 0.5, 0.4), is allowed: its Kane energy 2|p|²/m is 1.88 eV, as a mean over polarisations (2.8 across c and 0.00 along c). That is summed over the 2 transitions within about 0.03 eV of the lowest.", "Some polarisation reaches 1 per μm at 1.37 eV, and at 2.55 eV all of them do, a spread of 1.17 eV. By axis, it is first reached at 1.37 eV across c and 2.55 eV along c.", "Up to 8 eV, the mean ε₂, smoothed by 0.1 eV, has peaks of 13 at 1.8 eV, 7.9 at 4.0 eV and 0.82 at 6.0 eV.", "Light of 589 nm lies above the direct gap, so the index there is the real part of a complex one, which we haven't tested and which can change fast with the wavelength. The mean index doesn't rise from 656 nm to 486, where it is 2.32 and 1.35, so it has no Abbe number.", "The mean indices, the absorption, its onsets and the efficiency are from n and k averaged over the three principal polarisations, whose permittivities are the eigenvalues of the complex tensor. The electronic permittivity is the mean of those eigenvalues in the static limit, and so needn't be the mean index squared. At 589 nm the three polarisations have indices of 0.83, 0.83 and 2.42, and coefficients 4πk/λ of 53, 53 and 0.12 per μm. Where the polarisations differ much, a real film or powder can be far from their mean, depending on its grains' size and orientation. For the first and second polarisations, ε₁ is negative, and a flat face would reflect 65% of the light, so the coefficient says how fast light dies away inside the crystal, and not how much of a beam is absorbed. Strong transitions at lower photon energies push at least one polarisation's ε₁ near or below zero there. Local fields and those transitions' lifetimes would move and weaken that resonance, so the values at this wavelength are only rough.", "Sunlight (AM1.5G) offers 33.9 mA/cm² above the band gap of 1.37 eV, of which a film 500 nm thick on a mirror, with no reflection at its front, absorbs 33.7. With only the radiative loss of a perfect absorber with that gap, a film's efficiency would be 33.3%.", "At photon energies where a polarisation has a negative ε₁ and an ε₂ under 0.05, it reflects light and hardly absorbs it, so its k counts as zero in the absorption, the onsets and the efficiency.", "Spin–orbit coupling, which is left out, narrows the band gap by 0.08 eV, and may move the onsets by as much."]}, "run_times": {"this_property": ["HSE06 single point with band energies (10 atoms, 75 k-points, bands at 8 k-points): 22 s on 16 vCPUs (Intel Xeon).", "r²SCAN+rVV10 single point with independent-particle optics (10 atoms, 5×5×5 k-mesh, 95 bands, k·p interpolation between the k-points): 35 s on 4 vCPUs (Intel Xeon).", "r²SCAN+rVV10 single point with independent-particle optics (10 atoms, 5×5×5 k-mesh, 1 k-point for the optics, 17 empty bands): 30 s on 4 vCPUs (Intel Xeon).", "Together these used 10 vCPU-minutes."]}}